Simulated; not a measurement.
{"formula": "Pd3Pt4Sn", "space_group": "Pmma", "property": "Bader charges", "method": {"name": "r²SCAN, with Bader's analysis of the density", "program": "our DFT code", "known_error": "In our tests on over 100 crystals, our DFT code's and VASP's mean charges of an element differed by 0.01 e in the median, and by about 0.3 e at most, in perchlorates, where our DFT code's match a calculation with all the electrons."}, "notes": ["Sites are numbered by element in the order of the structure's list, and are given only where an element's atoms differ by 0.05 e or more.", "A Bader charge is not an oxidation state: in a salt it's usually smaller, and in an alloy it also counts how the atoms share the space.", "Our own script averages the atoms' charges, and gives any maximum of the density on a bond between two like atoms of a non-metal or metalloid to those atoms.", "Electrons between the atoms, as in an electride, count as an atom's unless the density has a maximum there.", "The values leave out spin–orbit coupling."], "structure": {"cell": {"a": 9.225, "b": 5.575, "c": 4.863}, "sites": [["Pd", "2a", 0, 0, 0], ["Pd", "2e", 0.25, 0, 0.3196], ["Pd", "2f", 0.25, 0.5, 0.3246], ["Pt", "4h", 0, 0.2483, 0.5], ["Pt", "4k", 0.25, 0.2434, 0.8166], ["Sn", "2b", 0, 0.5, 0]], "relaxed_in": "r²SCAN", "starting_structure": "a calculated one from the Alexandria database"}, "values": {"mean_charges_e": {"Pd": 0.03, "Pt": -0.31, "Sn": 1.16}, "charges_of_unlike_sites_e": {"Pd1": -0.02, "Pd2": 0.11, "Pd3": -0.01}, "mean_basin_volumes_Å3": {"Pd": 14.5, "Pt": 17.0, "Sn": 13.8}}, "ground_state": {"method": "r²SCAN", "program": "our DFT code", "energy_above_hull_meV_per_atom": 41, "magnetic_order": "none"}, "run_times": {"this_property": ["Our DFT code, r²SCAN single point with Bader charges (16 atoms, 392 k-points): 27 s on 16 vCPUs (Intel Xeon)."]}}